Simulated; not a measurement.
{"formula": "Mn2P2O7", "space_group": "C2/m", "property": "magnetic ordering temperature, exchange couplings and magnons", "method": {"name": "r²SCAN+U (U = 1.7 eV on Mn) fit to collinear orders' energies, with a classical Monte Carlo", "program": "The DFT code and UppASD 6.0.2", "known_error": "On oxides and fluorides with a U it was mostly too low, and came within a quarter of the measured ordering temperature for 7 of 9 in our first test but only 1 of 11 in a second, where it gave 0.1 to 2 times the measured one, and it was far too high for a ferromagnetic iodide."}, "notes": ["The couplings are from the energies of collinear orders, with the relaxed crystal held. 20 runs were made, in cells of up to 22 atoms. The k-meshes have 36 to 80 points.", "The magnons are from linear spin-wave theory without anisotropy.", "The Curie–Weiss temperature is much rougher than an ordering temperature, and can have the wrong sign where couplings compete.", "A coupling's neighbours are the number of such pairs that an atom of its first site has, on average.", "With the same couplings, quantum spins S would have mean-field and Curie–Weiss temperatures (S + 1)/S times as large as these classical ones.", "With a U the couplings and magnons may still be too strong. Classical spins order too low, which can hide that in the temperature.", "The remaining notes are on the crystal's structure and ground state.", "In our tests on oxides of divalent Mn or Ni, the gap in r²SCAN with a U was mostly too narrow, by up to 1.8 eV.", "r²SCAN+U can choose the wrong magnetic order, or give one to a crystal that really has none."], "structure": {"cell": {"a": 6.646, "b": 8.599, "c": 4.55, "beta": 102.64}, "sites": [["Mn", "4g", 0, 0.3086, 0], ["P", "4i", 0.2167, 0, 0.4089], ["O", "2c", 0, 0, 0.5], ["O", "4i", 0.3733, 0, 0.7078], ["O", "8j", 0.226, 0.1472, 0.2257]], "relaxed_in": "r²SCAN+U (U = 1.7 eV on Mn)", "starting_structure": "a calculated one from the Materials Project"}, "values": {"neel_temperature_K": 12, "mean_field_temperature_K": 17, "curie_weiss_temperature_K": -2.1, "model_keeps_the_order": true, "magnon_bandwidth_meV": 2.6, "fastest_magnon_speed_km_per_s": 0.62, "slowest_magnon_speed_km_per_s": 0.4, "mean_spins_with_what_they_induce_μB": {"Mn": 5.0}, "chief_couplings": [{"pair": "Mn–Mn", "distance_Å": 3.29, "neighbours": 1, "spins": "opposed", "J_meV": 0.1}, {"pair": "Mn–Mn", "distance_Å": 3.47, "neighbours": 2, "spins": "parallel", "J_meV": 1.06}, {"pair": "Mn–Mn", "distance_Å": 4.55, "neighbours": 2, "spins": "parallel", "J_meV": -0.05}, {"pair": "Mn–Mn", "distance_Å": 5.11, "neighbours": 2, "spins": "parallel", "J_meV": -0.03}, {"pair": "Mn–Mn", "distance_Å": 5.31, "neighbours": 1, "spins": "opposed", "J_meV": -0.97}, {"pair": "Mn–Mn", "distance_Å": 5.43, "neighbours": 4, "spins": "opposed", "J_meV": 0.04}, {"pair": "Mn–Mn", "distance_Å": 5.62, "neighbours": 2, "spins": "opposed", "J_meV": -0.17}, {"pair": "Mn–Mn", "distance_Å": 6.6, "neighbours": 4, "spins": "opposed", "J_meV": -0.33}, {"pair": "Mn–Mn", "distance_Å": 6.65, "neighbours": 2, "spins": "parallel", "J_meV": -0.02}, {"pair": "Mn–Mn", "distance_Å": 6.99, "neighbours": 2, "spins": "opposed", "J_meV": -0.05}, {"pair": "Mn–Mn", "distance_Å": 7.19, "neighbours": 2, "spins": "parallel", "J_meV": 0.0}]}, "measured": ["Measured: Curie-Weiss temperature -23 K (fit 195-770 K).", "Measured: Curie-Weiss temperature -13 K (polycrystal, magnetic susceptibility).", "Measured: Néel temperature 14 K."], "ground_state": {"method": "r²SCAN+U", "program": "dft", "energy_above_hull_meV_per_atom": 0, "magnetic_order": "antiferromagnetic"}, "notes_on_the_results": {"notes": ["They are fitted to E = −Σ J e·e over pairs of unit vectors, so a positive J favours parallel spins. There are 11 couplings, out to 7.2 Å, which take in those of longer bonds. The fit has no separate term for one bond within that reach. The fit misses the energies by 0.00 meV per spin, where those energies span 4.2 meV per spin.", "All of one atom's couplings add up to: Mn +4.40 meV. In such a sum each counts as positive where it favours this order. In the model, parallel spins lie 2.5 meV per spin above this order, with the structure held.", "In the model this order is stable against every small turn, so no spiral, canting or other order lies lower."]}, "run_times": {"this_property": ["r²SCAN+U single point, 13 runs (spin-polarised): from 10 s (11 atoms, 80 k-points) to 88 s (22 atoms, 40 k-points) on 4 vCPUs, summing to 6.5 min.", "r²SCAN+U single point, 7 runs (22 atoms, spin-polarised): from 6 s (40 k-points) to 19 s (48 k-points) on 16 vCPUs, summing to 82 s.", "UppASD, classical Heisenberg Monte Carlo temperature scan with the model's ground state and spin waves (4 spins and 48 couplings per cell, supercells of some thousands of spins): 19 s on 16 vCPUs (AMD EPYC).", "Together these used 53 vCPU-minutes."]}}